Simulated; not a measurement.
{"formula": "HfZr3C2", "space_group": "P-3m1", "property": "plasma frequency and Fermi velocity", "method": {"name": "r²SCAN", "program": "The DFT code and BoltzTraP2 26.3.1", "known_error": "In our tests on 28 metals, its plasma frequencies missed the measured ones by 13% in the median and were mostly too high, most of all in the magnets Fe and FeSn, at 1.7 and 2.6 times the measured."}, "notes": ["BoltzTraP2 interpolated the bands from 321 irreducible k-points. The sums over the Fermi surface are at 300 K, without spin–orbit coupling. The plasma frequency is Drude's, unscreened. All electrons are taken to have one mean free path λ, which isn't calculated. Correlations that make electrons heavier are left out.", "These are the figures of the magnetic order that is given, and can change much with that order."], "caution": "The crystal's structure or ground state is in some doubt; see the notes after the results.", "structure": {"cell": {"a": 6.62, "c": 5.421}, "sites": [["Hf", "2d", "1/3", "2/3", 0.2266], ["Zr", "6i", 0.1665, 0.8335, 0.7638], ["C", "1a", 0, 0, 0], ["C", "3e", 0.5, 0, 0]], "relaxed_in": "r²SCAN", "starting_structure": "a calculated one from the Alexandria database"}, "values": {"plasma_frequency_eV": 2.79, "rms_fermi_velocity_1e5_m_per_s": 3.12, "resistivity_times_mean_free_path_1e-16_ohm_m2": 21.0, "lowest_plasma_frequency_eV": 2.03, "highest_plasma_frequency_eV": 3.1, "resistivity_times_mean_free_path_along_best_axis_1e-16_ohm_m2": 18.2, "resistivity_times_mean_free_path_along_worst_axis_1e-16_ohm_m2": 30.0}, "ground_state": {"method": "r²SCAN", "program": "dft", "energy_above_hull_meV_per_atom": 53, "magnetic_order": "antiferromagnetic"}, "notes_on_the_results": {"notes": ["The plasma frequency is 3.10 eV in the ab plane and 2.03 along c, with a root mean square of 2.79. On their own k-mesh, these sums have 0.52 states per eV and atom at the Fermi level.", "The resistivity times λ is 18.2 × 10⁻¹⁶ Ω m² in the ab plane and 30.0 along c, with a harmonic mean of 21.0.", "The remaining notes are on the crystal's structure and ground state.", "Only some starts reach its moments, and DFT often gives such a metal moments that the real one lacks, so this one's may not be real."]}, "run_times": {"this_property": ["r²SCAN single point with band energies, 5 runs (12 atoms, 576 k-points, spin-polarised): from 46 s (bands at 53 k-points) to 85 s (bands at 320 k-points) on 16 vCPUs (AMD EPYC), summing to 5.7 min.", "BoltzTraP2, band interpolation and Boltzmann transport, 3 runs (12 atoms): from 5 s (14 bands, 53 irreducible k-points) to 9 s (16 bands, 321 irreducible k-points) on 4 vCPUs (AMD EPYC), summing to 20 s.", "Together these used 92 vCPU-minutes."]}}